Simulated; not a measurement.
{"formula": "CsC4O3N2H4I", "space_group": "P-1", "property": "refractive index and optical absorption", "method": {"name": "r²SCAN by independent particles, moved to HSE06's gap, without excitons, local fields, phonons or spin–orbit coupling", "program": "dft", "known_error": "In our tests on 54 crystals with direct gaps over 1.2 eV, it missed the refractive index measured below the gap by 3% on average, while Abbe numbers were about a quarter too high, and absorption near the edge was often only half the measured."}, "notes": ["Local fields, which are strong in a molecule or a molecular ion, would lower the index most along its bonds, and can halve the birefringence, though they hardly changed a carbonate's. If p, d or f levels of I form a band edge, spin–orbit coupling mixes them, which can brighten a weak or forbidden transition, though not one that parity forbids, and can shrink the spread between polarisations.", "The onsets share the error of HSE06's gap. In our tests on 150 semiconductors to which it gave 1 to 4 eV, HSE06 missed the measured gap by 0.3 eV on average, and was up to about 1 eV too narrow in ionic ones.", "Coordinates of k are in the reciprocal axes of the conventional cell.", "The remaining notes are on the crystal's structure and ground state.", "The gap in r²SCAN is typically 20 to 30% too narrow, by our tests.", "With spin–orbit coupling a gap in r²SCAN is usually too narrow, so it needn't be nearer the real one than the gap without."], "caution": "Some of these results are doubtful; see the notes after them.", "values": {"refractive_index_at_long_wavelengths": 1.68, "electronic_permittivity": 2.82, "refractive_index_at_589_nm": 1.71, "refractive_index_at_589_nm_by_polarisation": {"at 18° from a": 1.58, "at 54° from b": 1.74, "at 26° from c": 1.8}, "birefringence_at_long_wavelengths": 0.204, "birefringence_at_589_nm": 0.221, "abbe_number": 29, "onset_of_direct_absorption_at_1_per_μm_eV": 3.96, "onset_above_band_gap_eV": 0.12, "onset_of_direct_absorption_at_10_per_μm_eV": 6.12, "direct_absorption_at_589_nm_per_μm": 0, "efficiency_of_an_ideal_solar_cell_0.5_μm_thick_by_direct_absorption_percent": 0.1}, "structure": {"cell": {"a": 7.363, "b": 7.589, "c": 9.414, "alpha": 110.54, "beta": 101.26, "gamma": 95.92}, "sites": [["Cs", "2i", 0.1745, 0.4053, 0.289], ["C", "2i", 0.2413, 0.9198, 0.6582], ["C", "2i", 0.33, 1.0003, 0.8307], ["C", "2i", 0.359, 0.2279, 0.6487], ["C", "2i", 0.3866, 0.2132, 0.9063], ["O", "2i", 0.1521, 0.7568, 0.5882], ["O", "2i", 0.393, 0.3219, 0.5721], ["O", "2i", 0.4291, 0.2981, 0.0491], ["N", "2i", 0.2764, 0.037, 0.5801], ["N", "2i", 0.3973, 0.3097, 0.8097], ["H", "2i", 0.2411, 0.9489, 0.8935], ["H", "2i", 0.233, 0.9807, 0.4596], ["H", "2i", 0.4538, 0.454, 0.8598], ["H", "2i", 0.4603, 0.9427, 0.8461], ["I", "2i", 0.1328, 0.8417, 0.1605]], "relaxed_in": "r²SCAN", "starting_structure": "a measured one from the Crystallography Open Database"}, "ground_state": {"method": "r²SCAN", "program": "dft", "energy_above_hull_meV_per_atom": 79, "magnetic_order": "none"}, "notes_on_the_results": {"notes": ["Every transition is moved up by 0.79 eV, which makes the least direct gap 3.87 eV, as in HSE06. The band gap in HSE06 is 3.84 eV, and without phonons nothing is absorbed between the two.", "The transition across r²SCAN's least direct gap, at the zone-boundary point k = (0.5, 0, −0.5), is forbidden or nearly so: its Kane energy 2|p|²/m is under 0.01 eV. The first transition at that point whose mean Kane energy is 1 eV or more lies 2.41 eV higher.", "Some polarisation reaches 1 per μm at 3.88 eV, and at 4.40 eV all of them do, a spread of 0.52 eV. The first polarisation lies at 26° from c and the last at 55° from b, 88° apart.", "Up to 11 eV, the mean ε₂, smoothed, has 6 peaks, of which the lowest in energy and the most prominent are 0.53 at 4.2 eV, 5.5 at 6.4 eV, 4.0 at 7.3 eV and 3.3 at 8.9 eV.", "Spin–orbit coupling, which is left out, narrows the least direct gap by 0.26 eV, and may move the onsets by as much."]}, "run_times": {"this_property": ["HSE06 single point with band energies (30 atoms, 12 k-points, bands at 6 k-points): 33 s on 16 vCPUs (AMD EPYC).", "r²SCAN single point with independent-particle optics, 2 runs (30 atoms, 45 k-points): 17 s (1 k-point for the optics, 50 empty bands) and 4.3 min (98 empty bands) on 16 vCPUs (AMD EPYC).", "Together these used 82 vCPU-minutes."]}}